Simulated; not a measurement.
{"formula": "Ba4Nb2O9", "space_group": "P6_3/m", "property": "shifts of the vibrations at Γ with pressure", "method": {"name": "harmonic modes at Γ, from force constants by perturbation theory in r²SCAN, in cells with 2% less and more volume, with the shape and atoms relaxed", "program": "The DFT code, with our own scripts for the modes and their slopes", "known_error": "In our tests on 14 insulators without moments, half of 62 measured slopes, all under 10 cm⁻¹ per GPa, were met within 0.4, and nine in ten within 1.1."}, "notes": ["A Grüneisen parameter is −d ln ν/d ln V, and a slope is that times the frequency over the bulk modulus, both at zero pressure and 0 K.", "Under 50 cm⁻¹ neither a Grüneisen parameter nor a slope counts as a value, since a small error in the forces can change them much.", "In our tests, two codes' Grüneisen parameters differed by up to 0.15 for lines above 170 cm⁻¹, and mostly by up to 0.4 for those from 90 to 150, and none under 90 was compared. For a line near 90 cm⁻¹ that pressure softens fast, they were −5.9 and −4.4.", "Polar modes are taken at their transverse frequencies.", "The remaining notes are on the crystal's structure and ground state.", "In a wide-gap oxide of Ti, V, Nb, Ta, Mo or W, the gap in r²SCAN is typically 0 to 15% below the measured edge of absorption, by our tests."], "caution": "Some of these results are doubtful; see the notes after them.", "values": {"highest_mode_slope_cm-1_per_GPa": 7.2, "highest_mode_gruneisen_parameter": 0.73, "least_gruneisen_parameter_of_modes_from_50_cm-1": -2.5, "modes": [{"frequency_cm-1": 41, "symmetry": "E2g", "allowed_in": "Raman", "gruneisen_parameter": null, "slope_cm-1_per_GPa": null, "kinetic_energy_and_motion": "Ba 59%, Nb 21%, O 20%"}, {"frequency_cm-1": 47, "symmetry": "E2u", "allowed_in": "neither Raman nor infrared", "gruneisen_parameter": null, "slope_cm-1_per_GPa": null, "kinetic_energy_and_motion": "Ba 61%, O 20%, Nb 19%"}, {"frequency_cm-1": 50, "symmetry": "Bg", "allowed_in": "neither Raman nor infrared", "gruneisen_parameter": null, "slope_cm-1_per_GPa": null, "kinetic_energy_and_motion": "Ba 87%"}, {"frequency_cm-1": 55, "symmetry": "E1g", "allowed_in": "Raman", "gruneisen_parameter": -2.5, "slope_cm-1_per_GPa": -1.7, "kinetic_energy_and_motion": "O 44%, Ba 39%, Nb 17%; turns Nb₂O₉ groups"}, {"frequency_cm-1": 78, "symmetry": "Au", "allowed_in": "infrared", "gruneisen_parameter": 2.3, "slope_cm-1_per_GPa": 2.3, "kinetic_energy_and_motion": "Ba 98%"}, {"frequency_cm-1": 81, "symmetry": "Bg", "allowed_in": "neither Raman nor infrared", "gruneisen_parameter": 2.6, "slope_cm-1_per_GPa": 2.7, "kinetic_energy_and_motion": "Ba 98%"}, {"frequency_cm-1": 83, "symmetry": "Au", "allowed_in": "infrared", "gruneisen_parameter": 1.2, "slope_cm-1_per_GPa": 1.3, "kinetic_energy_and_motion": "Ba 56%, Nb 29%, O 15%"}, {"frequency_cm-1": 86, "symmetry": "E2u", "allowed_in": "neither Raman nor infrared", "gruneisen_parameter": -2.3, "slope_cm-1_per_GPa": -2.4, "kinetic_energy_and_motion": "Ba 55%, O 42%"}, {"frequency_cm-1": 92, "symmetry": "E1u", "allowed_in": "infrared", "gruneisen_parameter": 1.4, "slope_cm-1_per_GPa": 1.6, "kinetic_energy_and_motion": "Ba 97%"}, {"frequency_cm-1": 102, "symmetry": "Ag", "allowed_in": "Raman", "gruneisen_parameter": -0.2, "slope_cm-1_per_GPa": -0.2, "kinetic_energy_and_motion": "Ba 99%"}, {"frequency_cm-1": 103, "symmetry": "E2g", "allowed_in": "Raman", "gruneisen_parameter": 1.2, "slope_cm-1_per_GPa": 1.6, "kinetic_energy_and_motion": "Ba 76%, O 20%"}, {"frequency_cm-1": 105, "symmetry": "Bu", "allowed_in": "neither Raman nor infrared", "gruneisen_parameter": 0.0, "slope_cm-1_per_GPa": 0.0, "kinetic_energy_and_motion": "Ba 98%"}, {"frequency_cm-1": 109, "symmetry": "E1u", "allowed_in": "infrared", "gruneisen_parameter": 0.2, "slope_cm-1_per_GPa": 0.3, "kinetic_energy_and_motion": "Ba 57%, O 36%"}, {"frequency_cm-1": 119, "symmetry": "Bg", "allowed_in": "neither Raman nor infrared", "gruneisen_parameter": 1.1, "slope_cm-1_per_GPa": 1.7, "kinetic_energy_and_motion": "Nb 65%, O 22%; shifts Nb₂O₉ groups"}, {"frequency_cm-1": 125, "symmetry": "E1g", "allowed_in": "Raman", "gruneisen_parameter": 1.2, "slope_cm-1_per_GPa": 1.9, "kinetic_energy_and_motion": "Ba 53%, O 46%"}, {"frequency_cm-1": 126, "symmetry": "E2u", "allowed_in": "neither Raman nor infrared", "gruneisen_parameter": 1.8, "slope_cm-1_per_GPa": 2.8, "kinetic_energy_and_motion": "Ba 67%, O 31%"}, {"frequency_cm-1": 130, "symmetry": "E1u", "allowed_in": "infrared", "gruneisen_parameter": 1.4, "slope_cm-1_per_GPa": 2.2, "kinetic_energy_and_motion": "Ba 68%, O 28%"}, {"frequency_cm-1": 130, "symmetry": "Bu", "allowed_in": "neither Raman nor infrared", "gruneisen_parameter": 1.4, "slope_cm-1_per_GPa": 2.2, "kinetic_energy_and_motion": "Ba 83%"}, {"frequency_cm-1": 131, "symmetry": "E2g", "allowed_in": "Raman", "gruneisen_parameter": 1.1, "slope_cm-1_per_GPa": 1.9, "kinetic_energy_and_motion": "Ba 56%, O 37%"}, {"frequency_cm-1": 142, "symmetry": "Au", "allowed_in": "infrared", "gruneisen_parameter": 2.5, "slope_cm-1_per_GPa": 4.5, "kinetic_energy_and_motion": "Ba 77%, O 18%"}, {"frequency_cm-1": 162, "symmetry": "Bu", "allowed_in": "neither Raman nor infrared", "gruneisen_parameter": 1.4, "slope_cm-1_per_GPa": 2.7, "kinetic_energy_and_motion": "O 94%; turns Nb₂O₉ groups"}, {"frequency_cm-1": 167, "symmetry": "Ag", "allowed_in": "Raman", "gruneisen_parameter": 1.2, "slope_cm-1_per_GPa": 2.6, "kinetic_energy_and_motion": "O 99%; turns Nb₂O₉ groups"}, {"frequency_cm-1": 172, "symmetry": "E1u", "allowed_in": "infrared", "gruneisen_parameter": 1.19, "slope_cm-1_per_GPa": 2.6, "kinetic_energy_and_motion": "O 76%; bends Nb₂O₉ groups"}, {"frequency_cm-1": 176, "symmetry": "E2g", "allowed_in": "Raman", "gruneisen_parameter": 0.86, "slope_cm-1_per_GPa": 1.9, "kinetic_energy_and_motion": "O 81%; bends Nb₂O₉ groups"}, {"frequency_cm-1": 177, "symmetry": "E1g", "allowed_in": "Raman", "gruneisen_parameter": 1.59, "slope_cm-1_per_GPa": 3.5, "kinetic_energy_and_motion": "Nb 66%, O 26%"}, {"frequency_cm-1": 181, "symmetry": "E2u", "allowed_in": "neither Raman nor infrared", "gruneisen_parameter": 1.99, "slope_cm-1_per_GPa": 4.5, "kinetic_energy_and_motion": "Nb 59%, O 24%, Ba 17%"}, {"frequency_cm-1": 210, "symmetry": "Au", "allowed_in": "infrared", "gruneisen_parameter": 1.33, "slope_cm-1_per_GPa": 3.5, "kinetic_energy_and_motion": "O 88%; bends Nb₂O₉ groups"}, {"frequency_cm-1": 219, "symmetry": "Bg", "allowed_in": "neither Raman nor infrared", "gruneisen_parameter": 1.11, "slope_cm-1_per_GPa": 3.1, "kinetic_energy_and_motion": "O 95%; bends Nb₂O₉ groups"}, {"frequency_cm-1": 246, "symmetry": "Ag", "allowed_in": "Raman", "gruneisen_parameter": 0.72, "slope_cm-1_per_GPa": 2.2, "kinetic_energy_and_motion": "O 59%, Nb 41%; bends Nb₂O₉ groups"}, {"frequency_cm-1": 252, "symmetry": "Bu", "allowed_in": "neither Raman nor infrared", "gruneisen_parameter": 0.58, "slope_cm-1_per_GPa": 1.8, "kinetic_energy_and_motion": "O 73%, Nb 22%; bends Nb₂O₉ groups"}, {"frequency_cm-1": 274, "symmetry": "Ag", "allowed_in": "Raman", "gruneisen_parameter": 1.1, "slope_cm-1_per_GPa": 3.8, "kinetic_energy_and_motion": "O 77%, Nb 23%; bends Nb₂O₉ groups"}, {"frequency_cm-1": 276, "symmetry": "Bu", "allowed_in": "neither Raman nor infrared", "gruneisen_parameter": 1.33, "slope_cm-1_per_GPa": 4.6, "kinetic_energy_and_motion": "O 52%, Nb 41%; bends Nb₂O₉ groups"}, {"frequency_cm-1": 294, "symmetry": "E1u", "allowed_in": "infrared", "gruneisen_parameter": 1.36, "slope_cm-1_per_GPa": 5.0, "kinetic_energy_and_motion": "O 89%; stretches Nb–O"}, {"frequency_cm-1": 295, "symmetry": "E2g", "allowed_in": "Raman", "gruneisen_parameter": 1.39, "slope_cm-1_per_GPa": 5.1, "kinetic_energy_and_motion": "O 86%; stretches Nb–O"}, {"frequency_cm-1": 296, "symmetry": "E2u", "allowed_in": "neither Raman nor infrared", "gruneisen_parameter": 0.4, "slope_cm-1_per_GPa": 1.5, "kinetic_energy_and_motion": "O 98%; bends Nb₂O₉ groups"}, {"frequency_cm-1": 307, "symmetry": "E1g", "allowed_in": "Raman", "gruneisen_parameter": 0.46, "slope_cm-1_per_GPa": 1.8, "kinetic_energy_and_motion": "O 99%; bends Nb₂O₉ groups"}, {"frequency_cm-1": 312, "symmetry": "Au", "allowed_in": "infrared", "gruneisen_parameter": -0.05, "slope_cm-1_per_GPa": -0.2, "kinetic_energy_and_motion": "O 74%, Nb 25%; bends Nb₂O₉ groups"}, {"frequency_cm-1": 327, "symmetry": "E1u", "allowed_in": "infrared", "gruneisen_parameter": 0.37, "slope_cm-1_per_GPa": 1.5, "kinetic_energy_and_motion": "O 70%, Nb 29%; bends Nb₂O₉ groups"}, {"frequency_cm-1": 333, "symmetry": "E2g", "allowed_in": "Raman", "gruneisen_parameter": 0.37, "slope_cm-1_per_GPa": 1.5, "kinetic_energy_and_motion": "O 73%, Nb 26%; bends Nb₂O₉ groups"}, {"frequency_cm-1": 356, "symmetry": "Bg", "allowed_in": "neither Raman nor infrared", "gruneisen_parameter": 0.07, "slope_cm-1_per_GPa": 0.3, "kinetic_energy_and_motion": "O 92%; bends Nb₂O₉ groups"}, {"frequency_cm-1": 371, "symmetry": "Ag", "allowed_in": "Raman", "gruneisen_parameter": 0.07, "slope_cm-1_per_GPa": 0.3, "kinetic_energy_and_motion": "O 74%, Nb 25%; bends Nb₂O₉ groups"}, {"frequency_cm-1": 372, "symmetry": "Bu", "allowed_in": "neither Raman nor infrared", "gruneisen_parameter": 0.09, "slope_cm-1_per_GPa": 0.4, "kinetic_energy_and_motion": "O 77%, Nb 21%; bends Nb₂O₉ groups"}, {"frequency_cm-1": 418, "symmetry": "E1u", "allowed_in": "infrared", "gruneisen_parameter": 0.53, "slope_cm-1_per_GPa": 2.8, "kinetic_energy_and_motion": "O 99%; bends Nb₂O₉ groups"}, {"frequency_cm-1": 419, "symmetry": "E2g", "allowed_in": "Raman", "gruneisen_parameter": 0.52, "slope_cm-1_per_GPa": 2.8, "kinetic_energy_and_motion": "O 99%; bends Nb₂O₉ groups"}, {"frequency_cm-1": 431, "symmetry": "E2u", "allowed_in": "neither Raman nor infrared", "gruneisen_parameter": 0.79, "slope_cm-1_per_GPa": 4.2, "kinetic_energy_and_motion": "O 99%; stretches Nb–O antisymmetrically"}, {"frequency_cm-1": 432, "symmetry": "E1g", "allowed_in": "Raman", "gruneisen_parameter": 0.79, "slope_cm-1_per_GPa": 4.3, "kinetic_energy_and_motion": "O 98%; stretches Nb–O antisymmetrically"}, {"frequency_cm-1": 501, "symmetry": "Au", "allowed_in": "infrared", "gruneisen_parameter": 0.61, "slope_cm-1_per_GPa": 3.8, "kinetic_energy_and_motion": "O 87%; stretches Nb–O"}, {"frequency_cm-1": 515, "symmetry": "Ag", "allowed_in": "Raman", "gruneisen_parameter": 0.72, "slope_cm-1_per_GPa": 4.6, "kinetic_energy_and_motion": "O 95%; stretches Nb–O symmetrically"}, {"frequency_cm-1": 515, "symmetry": "Bu", "allowed_in": "neither Raman nor infrared", "gruneisen_parameter": 0.72, "slope_cm-1_per_GPa": 4.7, "kinetic_energy_and_motion": "O 94%; stretches Nb–O symmetrically"}, {"frequency_cm-1": 588, "symmetry": "Bg", "allowed_in": "neither Raman nor infrared", "gruneisen_parameter": 0.63, "slope_cm-1_per_GPa": 4.7, "kinetic_energy_and_motion": "O 87%; stretches Nb–O"}, {"frequency_cm-1": 616, "symmetry": "E2u", "allowed_in": "neither Raman nor infrared", "gruneisen_parameter": 0.93, "slope_cm-1_per_GPa": 7.2, "kinetic_energy_and_motion": "O 86%; stretches Nb–O antisymmetrically"}, {"frequency_cm-1": 619, "symmetry": "E1u", "allowed_in": "infrared", "gruneisen_parameter": 0.93, "slope_cm-1_per_GPa": 7.2, "kinetic_energy_and_motion": "O 83%, Nb 17%; stretches Nb–O antisymmetrically"}, {"frequency_cm-1": 628, "symmetry": "E1g", "allowed_in": "Raman", "gruneisen_parameter": 1.0, "slope_cm-1_per_GPa": 7.8, "kinetic_energy_and_motion": "O 87%; stretches Nb–O antisymmetrically"}, {"frequency_cm-1": 631, "symmetry": "E2g", "allowed_in": "Raman", "gruneisen_parameter": 0.99, "slope_cm-1_per_GPa": 7.8, "kinetic_energy_and_motion": "O 84%, Nb 16%; stretches Nb–O antisymmetrically"}, {"frequency_cm-1": 739, "symmetry": "Au", "allowed_in": "infrared", "gruneisen_parameter": 0.7, "slope_cm-1_per_GPa": 6.5, "kinetic_energy_and_motion": "O 99%; stretches Nb–O symmetrically"}, {"frequency_cm-1": 780, "symmetry": "Bg", "allowed_in": "neither Raman nor infrared", "gruneisen_parameter": 0.76, "slope_cm-1_per_GPa": 7.4, "kinetic_energy_and_motion": "O 96%; stretches Nb–O symmetrically"}, {"frequency_cm-1": 786, "symmetry": "Bu", "allowed_in": "neither Raman nor infrared", "gruneisen_parameter": 0.7, "slope_cm-1_per_GPa": 6.9, "kinetic_energy_and_motion": "O 95%; stretches Nb–O symmetrically"}, {"frequency_cm-1": 793, "symmetry": "Ag", "allowed_in": "Raman", "gruneisen_parameter": 0.73, "slope_cm-1_per_GPa": 7.2, "kinetic_energy_and_motion": "O 95%; stretches Nb–O symmetrically"}], "bulk_modulus_GPa": 80, "percent_change_of_axes_for_1_percent_of_volume": {"a": 0.25, "c": 0.51}}, "structure": {"cell": {"a": 6.089, "c": 16.547}, "sites": [["Ba", "2a", 0, 0, 0.25], ["Ba", "2b", 0, 0, 0], ["Ba", "4f", "1/3", "2/3", 0.1351], ["Nb", "4f", "1/3", "2/3", 0.6591], ["O", "6h", 0.4733, 0.0431, 0.25], ["O", "12i", 0.1101, 0.3553, 0.6088]], "relaxed_in": "r²SCAN", "starting_structure": "a calculated one from the Materials Project"}, "ground_state": {"method": "r²SCAN", "program": "dft", "energy_above_hull_meV_per_atom": 0, "magnetic_order": "none"}, "notes_on_the_results": {"notes": ["In its harmonic spectrum, by frozen waves, a mode at Γ or on the zone's boundary is too soft, beside the calculation's noise, to be sure of its frequency or that it's real."]}, "run_times": {"this_property": ["r²SCAN relaxation in a fixed cell, 5 runs (30 atoms, 108 k-points): from 16 s (3 steps) to 30 s (6 steps) on 16 vCPUs (AMD EPYC), summing to 1.8 min.", "r²SCAN DFPT Γ-point phonons with their ground state, 3 runs (30 atoms, 32 k-points): 69 to 81 s each on 16 vCPUs (AMD EPYC), summing to 3.8 min.", "Together these used 90 vCPU-minutes."]}}